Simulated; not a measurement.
{"formula": "CoPS", "space_group": "Pbca", "property": "Seebeck coefficient against doping and temperature", "of": {"carriers": "holes"}, "method": {"name": "Boltzmann equation at a constant relaxation time, on HSE06's bands with spin–orbit coupling, as our own script fitted them to its levels and r²SCAN's", "program": "The DFT code and BoltzTraP2 26.3.1", "known_error": "In our only tests with gaps over 1 eV in r²SCAN, on three oxides and TiCoSb, whose gaps reach 2.2 eV, it fell short of all 14 measured coefficients, typically by a third. Our checks add no k-points between the lines that a note describes, so a value can occasionally be off by several times what they show, above all where many bands cross near an edge, as in a supercell."}, "notes": ["Each mass is that of one parabolic band with as many holes and the same conductivity or Seebeck coefficient.", "The values without an axis are for grains of all orientations side by side.", "While one sign of carrier conducts, the coefficient depends on how the relaxation time changes with energy, and not on its length. The second set of values has scattering in proportion to the density of states, which in doped crystals missed measurements by more, nearly always falling short, and sometimes had the wrong sign.", "Doping only moves the Fermi level in the static crystal's bands, which is crude at 10²¹ per cm³. Phonon drag and polarons are left out, and whether the crystal can be so doped or so heated isn't calculated.", "The remaining notes are on the crystal's structure and ground state.", "The gap in r²SCAN is typically 20 to 30% too narrow, by our tests."], "caution": "Some of these results are doubtful; see the notes after them.", "structure": {"cell": {"a": 5.404, "b": 5.462, "c": 10.826}, "sites": [["Co", "8c", 0.0051, 0.1845, 0.1256], ["P", "8c", 0.1204, 0.6862, 0.5684], ["S", "8c", 0.1156, 0.0767, 0.3233]], "relaxed_in": "r²SCAN", "starting_structure": "a guess, made by putting other elements into another crystal's structure, and relaxing or resizing it with learned potentials"}, "values": {"net_doping_per_cm3": [1e+18, 1e+19, 1e+20, 1e+21], "seebeck_coefficient_microvolt_per_K": {"300 K": [516, 319, 139, 38], "600 K": [605, 408, 217, 81], "900 K": [667, 469, 276, 122]}, "seebeck_coefficient_with_scattering_by_density_of_states_microvolt_per_K": {"300 K": [469, 274, 99, -9], "600 K": [552, 354, 164, 9], "900 K": [600, 402, 208, 38]}, "seebeck_coefficient_by_axis_microvolt_per_K": {"a": {"300 K": [519, 322, 141, 34], "600 K": [608, 410, 219, 77], "900 K": [666, 468, 274, 115]}, "b": {"300 K": [524, 327, 148, 38], "600 K": [617, 419, 228, 80], "900 K": [675, 477, 283, 122]}, "c": {"300 K": [null, null, 127, 42], "600 K": [588, 390, 200, 86], "900 K": [654, 456, 264, 127]}}, "conductivity_over_relaxation_time_1e18_per_ohm_m_s": {"300 K": [0.061, 0.6, 5.8, 42], "600 K": [0.054, 0.54, 5.2, 39], "900 K": [0.047, 0.47, 4.6, 36]}, "conductivity_over_relaxation_time_by_axis_1e18_per_ohm_m_s": {"a": {"300 K": [0.035, 0.35, 3.4, 25], "600 K": [0.032, 0.32, 3.1, 24], "900 K": [0.028, 0.28, 2.7, 21]}, "b": {"300 K": [0.078, 0.79, 7.9, 68], "600 K": [0.077, 0.77, 7.6, 62], "900 K": [0.069, 0.69, 6.8, 56]}, "c": {"300 K": [null, null, 6.1, 31], "600 K": [0.054, 0.54, 5.0, 31], "900 K": [0.044, 0.43, 4.1, 30]}}, "undoped_seebeck_coefficient_microvolt_per_K": {"900 K": 526}, "undoped_seebeck_coefficient_with_scattering_by_density_of_states_microvolt_per_K": {"900 K": 856}, "undoped_seebeck_coefficient_by_axis_microvolt_per_K": {"a": {"900 K": 427}, "b": {"900 K": 630}, "c": {"900 K": 440}}, "undoped_conductivity_over_relaxation_time_1e18_per_ohm_m_s": {"900 K": 0.00011}, "undoped_conductivity_over_relaxation_time_by_axis_1e18_per_ohm_m_s": {"a": {"900 K": 7e-05}, "b": {"900 K": 0.00016}, "c": {"900 K": 0.00011}}, "undoped_carriers_of_each_sign_per_cm3": {"900 K": 1700000000000000.0}, "fermi_level_below_the_valence_band_top_eV": {"300 K": [-0.09, -0.03, 0.05, 0.26], "600 K": [-0.24, -0.12, 0.02, 0.24], "900 K": [-0.41, -0.23, -0.05, 0.21]}, "conductivity_mass_in_electron_masses": {"300 K": [0.47, 0.47, 0.48, 0.68], "600 K": [0.52, 0.52, 0.54, 0.72], "900 K": [0.6, 0.6, 0.62, 0.79]}, "seebeck_mass_in_electron_masses": {"300 K": [1.2, 1.2, 1.2, 1.3], "600 K": [1.2, 1.2, 1.2, 1.4], "900 K": [1.3, 1.3, 1.3, 1.5]}, "highest_power_factor_over_relaxation_time_1e10_W_per_m_K2_s": {"300 K": 11, "600 K": 28, "900 K": 53}, "doping_at_that_power_factor_per_cm3": {"300 K": 9e+19, "600 K": 3e+20, "900 K": 1e+21}, "seebeck_coefficient_at_that_power_factor_microvolt_per_K": {"300 K": 144, "600 K": 147, "900 K": 122}, "gap_of_these_bands_eV": 1.88}, "ground_state": {"method": "r²SCAN", "program": "dft", "energy_above_hull_meV_per_atom": 0, "magnetic_order": "none"}, "notes_on_the_results": {"notes": ["The bands are r²SCAN's, corrected by a fit to HSE06's own levels at 50 k-points. Near the edges the fit misses a point that is left out of it by about 18 meV, on average.", "The bands have a gap of 1.88 eV, against a gap of 1.22 eV in r²SCAN with spin–orbit coupling.", "Within 0.3 eV of their top, the valence bands have maxima at a point near k = (0, 0.35, 0.25) (4 valleys) and at a point near k = (0, 0.38, 0) (2 valleys, 0.26 eV lower). Here k is in the reciprocal axes of the conventional cell. Valleys with a barrier of under 15 meV between them count as one. Where two bands cross, the interpolation can make the crossing look like a valley.", "The sums count the calculated bands' states within 1.2 eV of the band edges, with BoltzTraP2's limit on the Fermi function's argument (fd._FD_XMAX) set to 60. For the second set, our script finds the mean squared velocity at each energy in bins of 0.005 meV, on up to eight randomly shifted k-meshes.", "BoltzTraP2 interpolated the bands from 881 k-points that symmetry leaves distinct, and misses further points near the edges by about 2 meV. The crystal's lattice planes lie up to 10.8 Å apart, so each k-point near a band edge was put on a line of 12 across the zone, at right angles to those planes. As a check, the sums were repeated with lines of half as many, and with a Fourier series that is smoother from one line to the next, each time with other random shifts. That changes the given tables of Seebeck coefficients and conductivities by 5% or less, with a coefficient's size taken as at least 86 μV/K and at most 500. Any that it changes by over 5%, or doesn't give, is null, as is an axis's coefficient wherever its conductivity is. So is any mass or power factor that rests on one, or itself changes by over 10%, or whose best doping isn't settled.", "The undoped values hang on the gap, and the coefficient above all on the assumption that electrons and holes have the same relaxation time. At 900 K they hold only for a perfect crystal, since a real one's defects can outnumber so few carriers. At 300 and 600 K so few carriers cross the gap that they aren't given.", "The highest power factor is sought among the dopings of 10¹⁷ to 10²¹ per cm³ that give the coefficient the carriers' own sign, and leave the Fermi level within 0.5 eV of the gap. At 900 K it is still rising at one of those limits."]}, "run_times": {"this_property": ["r²SCAN+SOC single point with band energies, 12 runs (24 atoms, 36 k-points): from 21 s (bands at 4 k-points) to 1.7 min (bands at 58 k-points) on 16 vCPUs, summing to 13 min.", "Gaussian-process model of a hybrid's correction to the bands, 4 runs: 2 to 7 s each on 4 vCPUs (AMD EPYC), summing to 15 s.", "HSE06+SOC single point with band energies, 7 runs (24 atoms, 18 k-points, bands at 6 k-points, light settings): 2.1 to 3.1 min each on 32 vCPUs (Intel Xeon), summing to 19 min.", "r²SCAN+SOC single point with band energies, 7 runs (24 atoms, 36 k-points): from 48 s to 2.5 min (both of those: bands at 66 k-points) on 16 vCPUs (Intel Xeon), summing to 13 min.", "BoltzTraP2, band interpolation and Boltzmann transport, 3 runs (24 atoms, 18 bands): from 40 s (881 irreducible k-points) to 83 s (743 irreducible k-points) on 4 vCPUs (AMD EPYC), summing to 3.0 min.", "BoltzTraP2, band interpolation and search for valleys (24 atoms, 18 bands, 426 irreducible k-points): 28 s on 4 vCPUs (AMD EPYC).", "Together these used 17 vCPU-hours."]}}